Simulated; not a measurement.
{"formula": "LaY2Cu", "space_group": "P4mm", "property": "electric field gradients and quadrupole couplings", "method": {"name": "r²SCAN", "program": "dft", "known_error": "In our tests on 74 crystals, none a known magnet or with a U, 83 quadrupole couplings lay typically 10% from the measured ones, but small ones can be far off, and in four salts with nearly degenerate d orbitals Fe's Mössbauer splittings were mostly 1.6 to 3 times too large."}, "notes": ["The gradients are for atoms at rest. Vzz is the tensor's principal value of largest size. A coupling is the size of eQVzz/h, for the isotope's tabulated quadrupole moment Q (Stone, IAEA, INDC(NDS)-0833, 2021). A site's number counts its element's sites in the structure's order.", "The gradients are those of the magnetic state, whose order, uneven filling of the orbitals or slight distortion can give a site a gradient or an asymmetry that the structure's symmetry forbids. Where it makes a site's atoms differ, the largest is given. An NQR line leaves out the hyperfine field of that order, which would split it.", "The remaining notes are on the crystal's structure and ground state.", "r²SCAN can give a metal moments that are too large, or that the real one lacks, and can choose the wrong order."], "caution": "Some of these results are doubtful; see the notes after them.", "values": {"sites": {"La": {"Vzz_1e21_V_per_m2": -8.4, "asymmetry": 0.0, "isotope": "139La", "quadrupole_coupling_size_MHz": 41.8, "highest_NQR_line_MHz": 8.96}, "Y1": {"Vzz_1e21_V_per_m2": 5.26, "asymmetry": 0.0}, "Y2": {"Vzz_1e21_V_per_m2": 0.18, "asymmetry": 0.0}, "Cu": {"Vzz_1e21_V_per_m2": -1.18, "asymmetry": 0.0, "Vzz_axis": "along c", "isotope": "63Cu", "quadrupole_coupling_size_MHz": 6.3, "highest_NQR_line_MHz": 3.15}}}, "structure": {"cell": {"a": 3.6, "c": 8.898}, "sites": [["La", "1a", 0, 0, 0], ["Y", "1a", 0, 0, 0.3878], ["Y", "1b", 0.5, 0.5, 0.6714], ["Cu", "1b", 0.5, 0.5, 0.2198]], "relaxed_in": "r²SCAN", "starting_structure": "a calculated one from the Alexandria database"}, "ground_state": {"method": "r²SCAN", "program": "dft", "energy_above_hull_meV_per_atom": 80, "magnetic_order": "ferromagnetic"}, "notes_on_the_results": {"notes": ["By Löwdin's projections, Cu's d orbitals hold 9.70 electrons, and dxy + dx²−y² − (dxz + dyz)/2 − dz² is 0.00, with z along the axis of Vzz. These counts move charge from anions to cations, so they compare only between sites with like neighbours, and to about 0.03 electron. A positive imbalance makes Vzz more positive, but uneven p orbitals, which aren't counted, often outweigh it.", "At La, Y1 and Y2, a coarser mesh of k-points may change the gradient by up to a quarter, or by 0.04 × 10²¹ V/m² where it is small."]}, "run_times": {"this_property": ["r²SCAN single point with electric field gradients, 2 runs (4 atoms, spin-polarised): 94 s (3,468 k-points) and 5.5 min (8,712 k-points) on 16 vCPUs.", "r²SCAN single point (4 atoms, 1,936 k-points, spin-polarised): 4.7 min on 4 vCPUs (Intel Xeon).", "Together these used 2.2 vCPU-hours."]}}